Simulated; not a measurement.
{"formula": "Ba2VO3(PO4)", "space_group": "Cm", "property": "band gap under pressure", "method": {"name": "r²SCAN, from cells of slightly less and more volume with the shape and atoms relaxed, at 0 K", "program": "dft", "known_error": "In our tests of r²SCAN on nine mostly stiff crystals without moments, the gap's dE/d ln V was on average 1.0 eV from the measured one and its dE/dP 7 meV per GPa, though a soft crystal's error per GPa can be many times that."}, "notes": ["The remaining notes are on the crystal's structure and ground state.", "In our tests on thirteen oxides of pentavalent V, the gap in r²SCAN was from 13% narrower than the measured one to 30% wider, and more often wider."], "caution": "Some of these results are doubtful; see the notes after them.", "structure": {"cell": {"a": 7.762, "b": 10.134, "c": 4.956, "beta": 99.31}, "sites": [["Ba", "4b", 0, 0.2009, 0], ["V", "2a", 0.306, 0, 0.5603], ["P", "2a", 0.7226, 0, 0.4216], ["O", "2a", 0.1748, 0, 0.257], ["O", "2a", 0.5332, 0, 0.5114], ["O", "2a", 0.8559, 0, 0.6836], ["O", "4b", 0.2658, 0.1368, 0.7326], ["O", "4b", 0.2342, 0.3746, 0.2533]], "relaxed_in": "r²SCAN", "starting_structure": "a calculated one from the Open Quantum Materials Database"}, "values": {"gap_slope_with_pressure_meV_per_GPa": 16.6, "gap_slope_with_log_volume_eV": -0.76, "least_direct_gap_slope_with_log_volume_eV": -0.79, "hydrostatic_bulk_modulus_GPa": 46.1}, "ground_state": {"method": "r²SCAN", "program": "dft", "energy_above_hull_meV_per_atom": 74, "band_gap_eV": 3.66, "magnetic_order": "none"}, "notes_on_the_results": {"notes": ["With 2% less and more volume (steps of 0.02 in ln V), and the shape and atoms relaxed, the pressure changes by +0.89 and −0.95 GPa, which is a bulk modulus of 46.1 GPa. Each 1% of volume changes a by 0.11%, b by 0.53% and c by 0.41%, and the angles too.", "The r²SCAN gap changes by +12 meV when squeezed and by −18 meV when stretched, so dE/d ln V is −0.76 eV and dE/dP is 16.6 meV per GPa.", "The least direct gap changes by +14 meV when squeezed and by −18 meV when stretched, so its dE/d ln V is −0.79 eV and its dE/dP is 17.1 meV per GPa.", "Its elastic constants didn't settle whether the structure is mechanically stable, and these results are for it with its symmetry kept.", "A slope of under 1 eV in the volume is within the method's error, so even its sign is unsure.", "The remaining notes are on the crystal's structure and ground state.", "The crystal's relaxation moved far from the starting structure."]}, "run_times": {"this_property": ["r²SCAN relaxation in a fixed cell, 7 runs (11 atoms, 216 k-points): from 11 s (1 step) to 26 s (6 steps) on 16 vCPUs (AMD EPYC), summing to 2.4 min.", "r²SCAN single point with band energies, 3 runs (11 atoms, 48 k-points, bands at 51 k-points): 18 to 20 s each on 4 vCPUs (AMD EPYC), summing to 57 s.", "Together these used 41 vCPU-minutes."]}}